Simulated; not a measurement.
{"material": "amorphous SiO₂/largely crystalline HfO₂ with an oxide layer of 50% Be and 50% La, at 3.6×10¹⁴ cations/cm²", "family": "thinner and thicker dipole layers between amorphous silica and largely crystalline hafnia", "design": {"dopant": "La", "codopant": "Be", "share": 50, "cations": 4}, "added_cations_1e14_per_cm2": {"Be": 1.81, "La": 1.81}, "method": "Learned potentials made this structure. NEP89 quenched the two films, and PET-MAD relaxed them, and then, with every mass set to 25 u, melted the middle of the stack at 5000 K, held it at 3200 K for 4.5 ps, cooled it to 1400 K in 9 ps and then to 100 K, and relaxed it. r²SCAN at 500 eV (PAW, Γ point, dipole correction) then relaxed it for up to 12 steps, towards 0.12 eV/Å. Atoms tagged 0 stayed where the potentials put them, and those tagged 2 moved as one body. The undoped stacks' and crystalline oxides' values were calculated beforehand in the DFT code, with the same PAW files. A threshold shift is the vacuum step of a blank, which is the same stack with a layer of HfO₂, less this stack's. The blank's layer has as many cations as this one. What HSE06 adds to the blank is taken from a blank with eight. No cell was tested for whether bonds still join the silica to the hafnia.", "check_against_measurements": "At this dose the method failed its check. With La, Al and Y, mean shifts from the blank were 0.165 V off, where predicting no shift gives 0.166, though the three came out in the measured order. From the stack with no layer, which wasn't the check's zero, they were 0.05 V off. The measured values were interpolated or scaled from other doses, and the other elements and quantities are unchecked at this one. No measured shift was compared for Be. Measured with La alone, in other stacks: −55 mV for each 10¹⁴/cm² (Suarez-Segovia et al., IEEE Electron Device Letters), and −0.35 V from a cap of unknown dose (Sato et al., VLSI Symposium 2008).", "limits": "There is no silicon channel, gate metal or fixed charge, and the layer was put at the interface by hand. The potentials have no explicit long-range electrostatics. PET-MAD's energies favour large dipoles more than r²SCAN's do, so it probably exaggerates differences between layers. The slab's free faces can set its gap. The melt's height is fixed by an assumed volume for each oxide, which the added thickness mostly repeats.", "note": "This is one small glass. Its step scatters from glass to glass by 0.6 to 1.2 V, depending on the layer, so only the mean of many is a prediction. A state's shares are as the DFT code divides it among the atoms, and another division would give other shares.", "zero_of_the_shifts": "The blank only adds HfO₂ to HfO₂, which should shift nothing, yet its vacuum step lies 0.21 ± 0.05 V from that of the stack with no layer, for an unknown cause. So the zero of these shifts is unsure by about that much, and those from the blank were mostly more negative than the measured ones.", "threshold_shift_of_all_cells_V": {"mean": -0.301, "standard_error": 0.077, "cells": 127, "mean_from_the_stack_with_no_layer": -0.089}, "r2SCAN": {"vacuum_step_hafnia_less_silica_eV": -2.573, "slab_gap_eV": 4.043, "highest_filled_state_shares": {"Si": 0.03, "O": 0.96, "Hf": 0.0, "La": 0.01, "Be": 0.0}, "lowest_empty_state_shares": {"Si": 0.0, "O": 0.4, "Hf": 0.6, "La": 0.0, "Be": 0.0}, "threshold_shift_V": 1.235, "largest_force_left_eV_per_angstrom": 0.075, "dopants": {"Be": {"effective_coordination_number": 3.33, "oxygen_bond_angstrom": 1.634, "share_of_its_oxygens_on_Si": 0.43, "share_of_its_oxygens_on_Hf": 0.71}, "La": {"effective_coordination_number": 4.03, "oxygen_bond_angstrom": 2.401, "share_of_its_oxygens_on_Si": 0.56, "share_of_its_oxygens_on_Hf": 0.56}}, "Si_O_Si_bridges": 41, "oxygens_on_one_Si": 14, "O_O_bonds": 0}, "structure_from_the_learned_potentials": {"cell_angstrom": [10.5, 10.5, 28.0], "elements": "Si O O O O Si Si O O O Si O Si O O Si Si O Si Si O O O O O O O Si O O Si O O O O O O O Si O Si Si O O Si O Si O O O O Si O O O O Si O O O Si O O Si O O Si O O Si Si Si O O O O Hf O O Hf Hf O O O O O Hf O O O O O Hf O O O Hf O O O O O O Hf O O Hf Hf Hf O O O O O Hf O O Hf Hf Hf O O Hf O O Hf O O O O Hf Hf O O Hf O Hf O Hf Hf O Hf Hf O O O La Be O O La Be O", "tags": "111110100100100011010101010011010011110010011010100100100001111001011011112111211211121112121122212211112122121221111112222221212122112222122222111111111", "positions_angstrom": [[6.448, 4.791, 11.373], [6.643, 8.777, 12.504], [1.814, 8.379, 10.837], [8.34, 0.687, 13.195], [6.415, 6.391, 11.124], [1.683, 9.349, 6.1], [9.174, 6.878, 9.804], [3.358, 4.165, 8.696], [4.925, 0.256, 5.858], [8.257, 8.042, 10.467], [9.61, 0.079, 6.285], [5.833, 0.377, 8.325], [10.346, 4.928, 14.191], [0.012, 7.313, 8.977], [5.95, 8.423, 5.528], [5.747, 9.278, 8.595], [7.814, 2.415, 10.192], [0.354, 4.349, 12.728], [7.364, 8.308, 6.373], [4.853, 2.45, 11.067], [2.105, 6.207, 7.944], [1.87, 6.279, 12.197], [8.967, 1.576, 6.107], [0.222, 1.621, 13.262], [4.511, 8.769, 7.649], [5.71, 8.809, 10.123], [7.072, 8.589, 7.956], [4.584, 9.181, 6.055], [9.091, 1.747, 10.959], [2.477, 10.248, 12.57], [1.116, 0.447, 8.405], [5.072, 4.071, 10.903], [8.209, 4.13, 6.797], [3.106, 8.949, 5.377], [7.17, 9.484, 15.066], [2.982, 7.379, 15.529], [6.344, 1.816, 10.669], [7.35, 1.632, 17.248], [8.014, 2.541, 7.029], [8.266, 6.064, 8.697], [6.144, 8.696, 14.053], [0.682, 6.831, 7.572], [0.907, 7.991, 6.494], [10.377, 9.999, 11.851], [6.745, 7.987, 11.096], [1.533, 2.036, 8.39], [9.621, 0.893, 12.253], [8.243, 2.182, 8.601], [1.425, 4.859, 10.154], [2.145, 10.183, 7.412], [6.48, 2.259, 6.621], [1.411, 9.843, 11.346], [10.131, 0.107, 7.842], [10.202, 5.732, 6.916], [6.54, 4.532, 12.964], [7.892, 6.78, 6.203], [8.597, 5.654, 7.147], [3.987, 2.076, 7.43], [8.492, 9.428, 5.965], [9.787, 6.051, 11.071], [2.3, 5.944, 15.403], [3.541, 6.507, 10.158], [7.667, 4.009, 10.585], [5.31, 1.259, 7.062], [0.48, 10.253, 5.406], [3.696, 1.98, 10.012], [3.064, 2.584, 8.628], [1.4, 0.163, 9.959], [3.926, 7.968, 12.363], [2.675, 5.5, 9.263], [2.864, 7.298, 11.417], [0.701, 5.386, 11.504], [3.465, 7.955, 18.263], [0.058, 1.792, 17.113], [1.976, 9.263, 20.809], [7.182, 10.494, 18.995], [7.072, 9.37, 17.04], [7.47, 7.781, 18.268], [8.974, 9.263, 20.808], [3.725, 8.977, 16.482], [1.948, 6.746, 18.569], [3.726, 8.937, 22.622], [3.66, 0.441, 18.936], [8.967, 3.163, 18.395], [0.291, 0.023, 18.954], [1.972, 1.29, 20.608], [7.038, 5.36, 14.616], [0.243, 5.347, 19.005], [3.775, 5.378, 18.78], [5.475, 4.011, 20.808], [3.086, 1.982, 16.397], [8.976, 4.015, 20.811], [5.543, 6.569, 18.277], [4.233, 2.139, 12.534], [3.725, 1.244, 22.562], [0.224, 6.496, 22.572], [3.727, 10.376, 21.091], [6.217, 7.128, 14.418], [7.225, 6.495, 22.567], [1.976, 4.014, 20.806], [0.228, 7.854, 18.129], [7.508, 3.542, 15.482], [4.611, 9.383, 14.347], [5.492, 1.158, 18.455], [0.228, 3.685, 22.621], [9.145, 9.953, 17.101], [5.475, 7.79, 22.198], [0.224, 10.378, 21.092], [7.222, 3.804, 17.416], [7.224, 3.685, 22.623], [8.912, 5.615, 14.115], [0.224, 8.938, 22.621], [8.973, 1.291, 20.611], [1.905, 3.229, 18.2], [3.509, 3.848, 17.119], [5.257, 3.073, 17.949], [0.916, 6.075, 14.618], [0.082, 3.9, 17.377], [9.051, 6.601, 18.506], [8.974, 7.791, 22.198], [8.976, 6.542, 20.614], [3.726, 6.494, 22.57], [5.474, 2.539, 22.197], [5.473, 1.29, 20.611], [0.225, 1.244, 22.564], [1.932, 1.125, 18.039], [7.223, 8.936, 22.622], [1.806, 5.482, 16.955], [5.473, 6.538, 20.614], [1.833, 9.882, 16.92], [8.975, 2.539, 22.197], [1.974, 7.792, 22.201], [8.967, 5.311, 17.023], [7.171, 5.316, 18.982], [0.226, 5.13, 21.098], [5.476, 9.261, 20.805], [3.726, 5.128, 21.096], [7.226, 1.244, 22.568], [9.02, 1.108, 18.447], [7.226, 5.127, 21.096], [1.974, 6.542, 20.617], [1.975, 2.54, 22.193], [7.226, 10.378, 21.094], [3.725, 3.686, 22.621], [0.01, 3.721, 15.296], [5.51, 7.979, 16.851], [8.849, 1.543, 15.079], [3.649, 9.266, 13.064], [3.227, 4.604, 15.186], [5.869, 5.3, 16.712], [2.46, 2.016, 13.818], [0.199, 9.42, 17.659], [5.258, 10.399, 16.95]]}, "structure_after_r2SCAN": {"cell_angstrom": [10.5, 10.5, 28.0], "elements": "Si O O O O Si Si O O O Si O Si O O Si Si O Si Si O O O O O O O Si O O Si O O O O O O O Si O Si Si O O Si O Si O O O O Si O O O O Si O O O Si O O Si O O Si O O Si Si Si O O O O Hf O O Hf Hf O O O O O Hf O O O O O Hf O O O Hf O O O O O O Hf O O Hf Hf Hf O O O O O Hf O O Hf Hf Hf O O Hf O O Hf O O O O Hf Hf O O Hf O Hf O Hf Hf O Hf Hf O O O La Be O O La Be O", "tags": "111110100100100011010101010011010011110010011010100100100001111001011011112111211211121112121122212211112122121221111112222221212122112222122222111111111", "positions_angstrom": [[6.448, 4.755, 11.342], [6.614, 8.714, 12.494], [1.81, 8.317, 10.855], [8.305, 0.555, 13.098], [6.422, 6.354, 11.115], [1.683, 9.349, 6.1], [9.176, 6.871, 9.799], [3.358, 4.165, 8.696], [4.925, 0.256, 5.858], [8.255, 8.032, 10.467], [9.61, 0.079, 6.285], [5.833, 0.377, 8.325], [10.327, 4.811, 14.152], [0.012, 7.313, 8.977], [5.95, 8.423, 5.528], [5.747, 9.278, 8.595], [7.825, 2.394, 10.18], [0.326, 4.272, 12.675], [7.364, 8.308, 6.373], [4.87, 2.42, 11.039], [2.105, 6.207, 7.944], [1.87, 6.201, 12.205], [8.967, 1.576, 6.107], [0.163, 1.538, 13.248], [4.511, 8.769, 7.649], [5.698, 8.779, 10.116], [7.072, 8.589, 7.956], [4.584, 9.181, 6.055], [9.103, 1.71, 10.933], [2.481, 10.198, 12.562], [1.116, 0.447, 8.405], [5.081, 4.039, 10.851], [8.209, 4.13, 6.797], [3.106, 8.949, 5.377], [7.17, 9.389, 15.044], [3.002, 7.201, 15.521], [6.361, 1.789, 10.661], [7.337, 1.474, 17.219], [8.014, 2.541, 7.029], [8.266, 6.064, 8.697], [6.14, 8.592, 14.036], [0.682, 6.831, 7.572], [0.907, 7.991, 6.494], [10.381, 9.935, 11.806], [6.738, 7.951, 11.071], [1.533, 2.036, 8.39], [9.607, 0.817, 12.197], [8.243, 2.182, 8.601], [1.41, 4.845, 10.132], [2.145, 10.183, 7.412], [6.48, 2.259, 6.621], [1.422, 9.792, 11.326], [10.131, 0.107, 7.842], [10.202, 5.732, 6.916], [6.5, 4.458, 12.934], [7.892, 6.78, 6.203], [8.597, 5.654, 7.147], [3.987, 2.076, 7.43], [8.492, 9.428, 5.965], [9.783, 6.045, 11.075], [2.298, 5.785, 15.348], [3.549, 6.474, 10.178], [7.69, 3.983, 10.59], [5.31, 1.259, 7.062], [0.48, 10.253, 5.406], [3.697, 1.961, 10.005], [3.064, 2.584, 8.628], [1.432, 0.127, 9.951], [3.908, 7.897, 12.398], [2.675, 5.5, 9.263], [2.858, 7.237, 11.436], [0.685, 5.349, 11.483], [3.471, 7.777, 18.238], [0.062, 1.626, 17.061], [1.977, 9.081, 20.747], [7.179, 10.314, 18.937], [7.08, 9.195, 17.01], [7.481, 7.583, 18.21], [8.976, 9.081, 20.746], [3.734, 8.823, 16.448], [1.961, 6.566, 18.506], [3.728, 8.755, 22.56], [3.653, 0.264, 18.874], [8.964, 2.985, 18.334], [0.293, -0.153, 18.9], [1.973, 1.108, 20.546], [7.01, 5.231, 14.594], [0.248, 5.16, 18.944], [3.769, 5.191, 18.726], [5.476, 3.829, 20.746], [3.062, 1.819, 16.314], [8.977, 3.833, 20.749], [5.545, 6.387, 18.22], [4.273, 2.106, 12.514], [3.726, 1.062, 22.5], [0.225, 6.314, 22.51], [3.728, 10.194, 21.029], [6.25, 7.031, 14.412], [7.227, 6.313, 22.505], [1.978, 3.832, 20.744], [0.233, 7.675, 18.078], [7.495, 3.384, 15.426], [4.606, 9.268, 14.361], [5.489, 0.99, 18.398], [0.229, 3.503, 22.559], [9.151, 9.775, 17.06], [5.476, 7.608, 22.136], [0.226, 10.196, 21.03], [7.212, 3.622, 17.354], [7.225, 3.503, 22.561], [8.888, 5.491, 14.113], [0.226, 8.756, 22.559], [8.974, 1.109, 20.549], [1.914, 3.05, 18.152], [3.502, 3.673, 17.048], [5.238, 2.894, 17.874], [0.9, 5.949, 14.597], [0.082, 3.726, 17.308], [9.068, 6.424, 18.443], [8.976, 7.609, 22.136], [8.978, 6.36, 20.552], [3.728, 6.312, 22.508], [5.476, 2.357, 22.135], [5.474, 1.108, 20.549], [0.226, 1.062, 22.502], [1.929, 0.955, 17.964], [7.225, 8.754, 22.56], [1.808, 5.296, 16.895], [5.474, 6.356, 20.552], [1.822, 9.69, 16.877], [8.976, 2.357, 22.135], [1.976, 7.61, 22.14], [8.961, 5.136, 16.97], [7.169, 5.124, 18.927], [0.227, 4.948, 21.037], [5.477, 9.079, 20.744], [3.727, 4.946, 21.034], [7.227, 1.062, 22.506], [9.028, 0.939, 18.388], [7.227, 4.945, 21.034], [1.975, 6.36, 20.555], [1.977, 2.358, 22.132], [7.228, 10.196, 21.032], [3.726, 3.504, 22.56], [0.007, 3.591, 15.242], [5.511, 7.82, 16.83], [8.777, 1.358, 15.001], [3.648, 9.208, 13.066], [3.213, 4.44, 15.107], [5.856, 5.135, 16.65], [2.441, 2.002, 13.726], [0.199, 9.243, 17.604], [5.264, 10.231, 16.912]]}, "run_times": ["melt and quench of 2 cells with the learned potential PET-MAD, 64 runs (153 atoms): 1,815 to 4,744 s each on 4 vCPUs (AMD EPYC, Intel Xeon).", "r²SCAN relaxation, 127 runs (153 atoms): 96 to 649 s each on 16 vCPUs (AMD EPYC, Intel Xeon).", "HSE06 single point, 4 runs (153 atoms): 370 to 755 s each on 16 vCPUs (AMD EPYC, Intel Xeon)."]}